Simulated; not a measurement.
{"formula": "Ba2AlIrO6", "space_group": "Fm-3m", "property": "magnetic ordering temperature, exchange couplings and magnons", "method": {"name": "r²SCAN linear response, with a classical Monte Carlo", "program": "The DFT code and UppASD 6.0.2"}, "notes": ["These values belong to the calculated collinear order, which may well not be the real one, and another order would have others.", "The spins are turned slightly, with all the electrons free to relax, and the energy is mapped on E = −Σ J e·e over pairs of unit vectors, so a positive J favours parallel spins.", "The Curie–Weiss temperature is much rougher than an ordering temperature, and can have the wrong sign where couplings compete.", "A coupling's neighbours are the number of such pairs that an atom of its first site has, on average.", "The values leave out spin–orbit coupling.", "The remaining notes are on the crystal's structure and ground state.", "Without a U, r²SCAN can turn an insulating oxide or halide with moments into a metal.", "The magnetic orders were compared without spin–orbit coupling, which is strong on Ir, and can change which is lowest.", "r²SCAN can give a metal moments that are too large, or that the real one lacks, and can choose the wrong order."], "caution": "Some of these results are doubtful; see the notes after them.", "structure": {"cell": {"a": 7.903}, "sites": [["Ba", "8c", 0.25, 0.25, 0.25], ["Al", "4a", 0, 0, 0], ["Ir", "4b", 0.5, 0.5, 0.5], ["O", "24e", 0.247, 0, 0]], "relaxed_in": "r²SCAN", "starting_structure": "a calculated one from the Alexandria database"}, "values": {"curie_temperature_K": 126, "mean_field_temperature_K": 212, "curie_weiss_temperature_K": 212, "model_keeps_the_order": true, "magnon_bandwidth_meV": 113, "mean_spins_with_what_they_induce_μB": {"Ir": 2.0}, "chief_couplings": [{"pair": "Ir–Ir", "distance_Å": 5.59, "neighbours": 12, "J_meV": 7.25}, {"pair": "Ir–Ir", "distance_Å": 7.9, "neighbours": 6, "J_meV": -4.79}, {"pair": "Ir–Ir", "distance_Å": 9.68, "neighbours": 24, "J_meV": -0.11}]}, "ground_state": {"method": "r²SCAN", "program": "dft", "energy_above_hull_meV_per_atom": 57, "magnetic_order": "ferromagnetic"}, "notes_on_the_results": {"notes": ["An oxide or a halide without a gap is often a false metal, whose couplings can be far from the real crystal's.", "In this calculation it is a metal. The moment on O (0.16 μB) counts as induced, and not as a spin. Induced moments are by Hirshfeld's partitioning.", "All of one atom's couplings add up to: Ir +54.8 meV. The model fades them out between 12 and 24 Å, and each sum is of the faded ones, though the chief couplings are given whole.", "In the model this order is stable against every small turn, so no spiral, canting or other order lies lower.", "Couplings that oppose this order cancel 38% of those that favour it. The Monte Carlo's figure is sensitive to errors in that share.", "The magnons are from linear spin-wave theory without anisotropy, and the stiffness D of ħω = Dq² is 111 meV Å². That is an exchange stiffness A of 0.72 pJ/m. But the long waves depend too much on distant couplings for that to be given as a value. The higher magnons would be broadened by the electrons' spin flips.", "The response is on a k-mesh of 729 points, with a smearing of 0.1 eV.", "A metal's distant couplings converge slowly. In our test on 142 metals of up to 16 atoms, by the force theorem, a k-mesh 1.5 times as fine, with the couplings faded out by 36 Å, changed the mean-field temperature by a median 1%. It changed those stiffnesses and magnon speeds that we would give as values by a median 3%, and one in ten by over 14%, and it reversed the order's stability against small turns in 9 of the metals.", "The remaining notes are on the crystal's structure and ground state.", "The Ir ions lie on a symmetry axis and, by a rough count from the net moment, may have their d level partly filled. Uniform strains that split it led to no clearly lower state, but no run started from a Jahn–Teller distortion that alternates from ion to ion. So r²SCAN could have missed a gap that needs such a distortion, or an order of the orbitals or charges.", "By the formula's charges, its Ir has four 5d electrons, and in an octahedron spin–orbit coupling usually leaves such an ion with no moment (J = 0). So the real crystal may well have no moments on Ir, and no order of them. In our tests K₂OsBr₆ and Ba₂YIrO₆ kept their moments even with the coupling, though both are really non-magnetic (Warzanowski et al., doi:10.1103/PhysRevB.108.125120, 2023; and Hammerath et al., arXiv:1707.06027, 2017)."]}, "run_times": {"this_property": ["r²SCAN single point (10 atoms, 5×5×5 k-mesh, spin-polarised, light settings): 12 s on 4 vCPUs (Intel Xeon).", "r²SCAN single point with exchange couplings (10 atoms, 9×9×9 k-mesh, spin-polarised): 5.8 min on 4 vCPUs (Intel Xeon).", "UppASD, classical Heisenberg Monte Carlo temperature scan with the model's ground state and spin waves (1 spin and 229 couplings per cell, supercells of some thousands of spins): 3.1 min on 2 vCPUs (AMD EPYC).", "Together these used 30 vCPU-minutes."]}}